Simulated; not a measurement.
{"material": "amorphous Hf₅₅Si₃₅Al₁₀ oxynitride with 38% N", "family": "amorphous high-κ oxides", "design": {"base": "Hf", "second": "Al", "second_percent": 10, "third": "Si", "third_percent": 35, "fourth": null, "fourth_percent": 0, "nitrogen": 38}, "nominal_atomic_percent": {"Al": 3.79, "Hf": 20.84, "N": 23.6, "O": 38.5, "Si": 13.26}, "method": "One cell of this glass, which learned potentials quenched from the melt and DFT then relaxed. One cell's values scatter about the glass's. Springs kept the hot anions from pairing. So fast a quench leaves more disorder than a real glass has, and the composition may really crystallise or unmix. VASP then calculated the cells in r²SCAN+rVV10 at one k-point, without spin. A cell counts as relaxed if no force is over 0.15 eV/Å. A learned potential proposes how the ions follow a strain or a field, and directions in which it slides are pinned. That can leave one cell's modulus a fifth too high. The moduli are Voigt's averages, an upper bound. Neighbours are counted within 1.32 times the cation's usual distance to its three nearest anions, and their means are over the cations. The mean bond length averages each kind of bond's median. The formation energy is from the elements' crystals and molecules, whose runs had their own cutoff and k-meshes, with no correction. The electrons' responses are plain r²SCAN's. The spectrum is of independent electrons on a finer mesh, with the empty bands raised by HSE06's shift. Tauc's line is fitted where α is 30,000 to 200,000 per cm, and no gap is given where it ends well below the cells' lowest transitions. The index is at 633 nm, from ε∞ in a finite field, with that spectrum's dispersion.", "check_against_measurements": {"summary": "Against measurements on dense films and bulk glasses of oxides and oxynitrides, this method's mean error, and its root-mean-square error in a change, were: density 1% low and 5% (45 cases); Young's modulus 18% low and 21% (29 cases); index 1% high and 3% (34 cases); dielectric constant κ 3% low and 37% (76 cases); Tauc gap 13% low and 23% (31 cases, and 1 with no value). Over amorphous materials of all sorts, they were 1% high and 2% for 50 bond lengths, and 1% high and 13% for 53 coordination numbers. No formation energy or thermal conductivity was compared.", "properties": {"density": {"bar": "met", "least_change_taken_as_resolved": "12%"}, "Young's modulus": {"bar": "missed, with an error in a change of 21% (23% among films), against a bar of 11% and 64% for predicting no change", "least_change_taken_as_resolved": "26%"}, "refractive index": {"bar": "missed, with an error in a change of 4.1% among films, against a bar of 3.5% and 19% for predicting no change", "least_change_taken_as_resolved": "7%"}, "dielectric constant κ": {"bar": "missed, with an error in a change of 37% (45% among films), against a bar of 15% and 90% for predicting no change", "least_change_taken_as_resolved": "57%"}, "Tauc gap": {"bar": "missed, with an error in a change of 23%, against a bar of 9% and 39% for predicting no change", "least_change_taken_as_resolved": "26%"}, "mean bond length": {"bar": "missed, with an error in a change of 2.7% among films, against a bar of 2% and 22% for predicting no change", "least_change_taken_as_resolved": "4%"}, "mean coordination number": {"bar": "missed, with an error in a change of 13% (15% among films), against a bar of 10% and 69% for predicting no change", "least_change_taken_as_resolved": "17%"}}}, "atoms_in_the_cell": {"Al": 4, "Hf": 21, "N": 24, "O": 38, "Si": 13}, "density_g_per_cm3": 7.302, "youngs_modulus_gpa": 171.473, "mean_coordination": 5.263, "mean_bond_length_angstrom": 2.0, "formation_energy_ev_per_atom": -2.617, "static_dielectric_constant": 18.196, "refractive_index": 2.162, "tauc_gap_ev": 4.184, "bulk_modulus_gpa": 159.746, "shear_modulus_gpa": 64.898, "electronic_dielectric_constant": 4.492, "hse06_gap_between_levels_at_gamma_ev": 4.204, "failures": [], "structure_from_the_learned_potential": {"cubic_cell_side_angstrom": 10.566, "positions_angstrom": {"Al": [[5.069, 4.851, 4.952], [2.905, 0.57, 2.91], [2.015, 5.748, 4.661], [6.469, 4.054, 8.72]], "Hf": [[6.96, 4.716, 1.509], [0.679, 2.805, 4.867], [4.181, 1.7, 5.628], [4.349, 9.676, 8.877], [3.818, 5.593, 2.278], [3.36, 4.774, 7.593], [4.783, 8.753, 5.462], [9.732, 1.342, 7.752], [5.836, 9.398, 1.721], [1.517, 7.809, 1.76], [9.116, 7.52, 1.309], [1.985, 10.17, 6.209], [4.4, 2.422, 0.498], [4.622, 6.841, 9.852], [7.428, 2.922, 5.776], [8.782, 9.736, 9.851], [9.421, 6.421, 4.419], [10.413, 4.818, 7.032], [1.099, 0.14, 0.118], [6.764, 6.645, 6.866], [1.391, 5.38, 10.332]], "N": [[3.571, 10.349, 4.872], [2.731, 6.43, 8.847], [2.382, 1.536, 1.186], [4.914, 8.767, 0.082], [3.263, 8.753, 7.108], [5.735, 5.383, 3.285], [5.342, 8.301, 3.443], [8.846, 7.788, 8.967], [0.28, 6.395, 0.986], [5.802, 2.277, 4.558], [2.919, 4.102, 1.163], [8.57, 3.279, 1.314], [0.366, 5.0, 4.918], [8.991, 2.568, 4.125], [9.262, 6.584, 6.522], [1.572, 9.839, 2.448], [6.558, 2.623, 7.625], [10.384, 5.428, 8.973], [8.015, 0.757, 5.693], [10.137, 7.904, 3.128], [1.6, 3.622, 7.073], [0.544, 3.186, 2.799], [4.74, 0.651, 2.168], [7.653, 0.102, 8.283]], "O": [[10.363, 10.284, 8.803], [0.464, 1.126, 6.167], [8.756, 5.022, 3.09], [3.386, 4.781, 4.153], [0.787, 8.082, 7.6], [7.699, 5.334, 8.354], [9.717, 0.008, 3.555], [5.2, 5.271, 8.379], [8.222, 5.892, 0.214], [2.91, 1.235, 7.286], [6.07, 3.571, 10.337], [2.352, 6.846, 3.315], [4.972, 6.638, 5.769], [2.988, 6.852, 0.784], [6.689, 8.833, 6.231], [5.233, 0.982, 9.559], [10.467, 8.983, 0.517], [7.342, 7.03, 2.182], [7.784, 9.245, 0.954], [2.295, 6.266, 6.358], [2.505, 1.967, 4.286], [0.979, 1.709, 8.983], [0.896, 9.117, 5.002], [7.453, 6.968, 4.747], [5.263, 0.287, 7.123], [9.008, 2.628, 9.183], [5.568, 7.811, 8.297], [6.706, 4.794, 5.888], [4.278, 3.737, 6.19], [7.26, 0.701, 2.967], [5.317, 5.766, 0.781], [9.789, 1.011, 0.467], [9.37, 3.203, 6.645], [3.268, 3.201, 9.044], [9.23, 9.238, 6.652], [5.721, 2.97, 2.027], [2.571, 9.907, 9.647], [0.51, 3.416, 0.24]], "Si": [[1.605, 3.024, 1.495], [5.884, 1.648, 3.0], [6.387, 6.947, 3.496], [9.731, 7.909, 7.463], [8.86, 6.066, 9.29], [9.422, 3.517, 2.758], [2.125, 2.4, 8.131], [2.281, 7.443, 7.549], [9.535, 2.604, 0.131], [8.518, 0.931, 4.061], [0.275, 9.429, 3.549], [6.23, 1.119, 8.206], [7.777, 9.976, 6.656]]}}, "structure_relaxed_by_dft": {"cubic_cell_side_angstrom": 10.551, "positions_angstrom": {"Al": [[5.05, 4.887, 4.952], [2.906, 0.553, 2.932], [1.999, 5.773, 4.639], [6.452, 4.04, 8.702]], "Hf": [[6.955, 4.713, 1.516], [0.676, 2.812, 4.875], [4.163, 1.715, 5.629], [4.337, 9.65, 8.88], [3.809, 5.593, 2.279], [3.36, 4.769, 7.573], [4.78, 8.766, 5.496], [9.7, 1.334, 7.732], [5.857, 9.381, 1.736], [1.529, 7.815, 1.709], [9.099, 7.515, 1.305], [1.957, 10.149, 6.21], [4.401, 2.414, 0.508], [4.621, 6.815, 9.845], [7.414, 2.941, 5.748], [8.772, 9.725, 9.832], [9.407, 6.419, 4.408], [10.403, 4.818, 7.024], [1.102, 0.144, 0.139], [6.77, 6.65, 6.863], [1.39, 5.356, 10.318]], "N": [[3.536, 10.34, 4.864], [2.734, 6.42, 8.831], [2.384, 1.526, 1.197], [4.924, 8.74, 0.097], [3.258, 8.741, 7.107], [5.732, 5.385, 3.287], [5.334, 8.317, 3.471], [8.828, 7.766, 8.959], [0.287, 6.382, 0.985], [5.796, 2.259, 4.554], [2.924, 4.089, 1.169], [8.554, 3.27, 1.296], [0.356, 5.006, 4.907], [8.957, 2.57, 4.107], [9.226, 6.581, 6.518], [1.556, 9.839, 2.434], [6.526, 2.609, 7.591], [10.378, 5.416, 8.964], [8.023, 0.765, 5.691], [10.115, 7.89, 3.113], [1.601, 3.597, 7.045], [0.538, 3.178, 2.8], [4.732, 0.646, 2.165], [7.644, 0.105, 8.267]], "O": [[10.35, 10.262, 8.78], [0.466, 1.122, 6.154], [8.729, 5.025, 3.068], [3.371, 4.8, 4.144], [0.786, 8.069, 7.587], [7.688, 5.314, 8.351], [9.703, 10.551, 3.556], [5.187, 5.258, 8.373], [8.209, 5.885, 0.224], [2.923, 1.217, 7.3], [6.059, 3.543, 10.316], [2.342, 6.855, 3.286], [4.963, 6.644, 5.768], [2.988, 6.823, 0.763], [6.714, 8.803, 6.222], [5.211, 0.968, 9.527], [10.454, 8.963, 0.519], [7.312, 7.07, 2.177], [7.789, 9.25, 0.949], [2.289, 6.257, 6.341], [2.504, 1.985, 4.298], [0.978, 1.688, 8.98], [0.893, 9.084, 4.989], [7.445, 6.96, 4.739], [5.259, 0.247, 7.086], [9.011, 2.634, 9.148], [5.563, 7.817, 8.286], [6.696, 4.798, 5.888], [4.282, 3.751, 6.162], [7.25, 0.684, 2.96], [5.324, 5.745, 0.781], [9.768, 1.0, 0.448], [9.372, 3.197, 6.609], [3.254, 3.209, 9.034], [9.233, 9.243, 6.662], [5.727, 2.967, 2.029], [2.555, 9.829, 9.675], [0.515, 3.402, 0.245]], "Si": [[1.615, 3.009, 1.507], [5.871, 1.635, 2.997], [6.37, 6.956, 3.5], [9.714, 7.9, 7.461], [8.851, 6.048, 9.287], [9.403, 3.512, 2.739], [2.118, 2.387, 8.126], [2.28, 7.429, 7.541], [9.529, 2.598, 0.12], [8.508, 0.929, 4.053], [0.277, 9.406, 3.533], [6.214, 1.105, 8.175], [7.774, 9.966, 6.643]]}}, "run_times": ["melt and quench on the learned potential PET-MAD-S 1.6 (with VASP's single points, to correct its pressure), 6 runs (98 to 103 atoms): 3,064 to 5,753 s each on 4 vCPUs (AMD EPYC, Intel Xeon).", "r²SCAN+rVV10 relaxation in VASP, 6 runs (98 to 103 atoms): 313 to 965 s each on 16 vCPUs (AMD EPYC).", "r²SCAN response to a field in VASP, 4 runs (98 to 103 atoms): 638 to 1,876 s each on 16 vCPUs (AMD EPYC, Intel Xeon).", "r²SCAN+rVV10 force constants in VASP, 4 runs (98 to 103 atoms): 521 to 829 s each on 16 vCPUs (AMD EPYC, Intel Xeon).", "r²SCAN+rVV10 elastic constants in VASP, 6 runs (98 to 103 atoms): 832 to 1,169 s each on 16 vCPUs (AMD EPYC, Intel Xeon).", "HSE06 levels in VASP, 4 runs (98 to 103 atoms): 150 to 183 s each on 16 vCPUs (AMD EPYC, Intel Xeon).", "r²SCAN optical spectrum in VASP, 4 runs (98 to 103 atoms): 505 to 905 s each on 16 vCPUs (AMD EPYC, Intel Xeon)."]}